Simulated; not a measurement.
{"material": "amorphous Bi₂O₃", "nominal_atomic_percent": {"Bi": 40.0, "O": 60.0}, "how_its_cells_were_made": "The learned potential PET-MAD-S 1.6 cooled 6 melts of about 100 atoms (starting temperature 3900 to 4200 K) at 86 to 91 K/ps, with its pressure corrected to DFT's, to 45% of their starting temperature, and then to 300 K in a few ps. VASP, in r²SCAN+rVV10 without spin, then relaxed each glass's atoms and volume at 0 K. Springs kept the hot anions from pairing. So fast a quench leaves more disorder than a real glass has, and the composition may really crystallise or unmix.", "cells": 6, "density": {"method": "The volume that VASP's r²SCAN+rVV10 gave after the learned potential's quench.", "known_error": "It was 4% from the measured density (root mean square) in 45 oxide glasses and dense films.", "g_per_cm3": 8.29}, "thermal_conductivity": {"method": "Calculated by the harmonic theory of Allen and Feldman, in r²SCAN+rVV10 without spin, by our plane-wave PAW DFT code. That relaxed each cell's atoms again at its volume, to 0.003 eV/Å, and found its force constants by perturbation theory, at 500 eV and Γ. They were interpolated to 4×4×4 wavevectors, with the long-ranged forces of the Born charges. A mode's diffusivity sums its couplings to the others by the heat flux, and we gave that sum's delta function a Gaussian's standard deviation of 0.69 to 0.73 meV, which is four spacings of the lower half of the modes. The modes have Bose–Einstein statistics, and the structure is frozen at every temperature. Anharmonicity, the long free paths of sound waves, any electrons' heat and a film's interfaces are left out.", "known_error": "It usually reads low, and it failed its check on films. For about 55 bulk oxide glasses at room temperature, it gave a median 0.8 of the measured value, and 0.65 to 1.1 for eight in ten. About a quarter of those were measured as diffusivities, which we multiplied by our own heat capacities. For 19 oxide and nitride films the median was 0.8 too, but that range was 0.5 to 1.6, and it predicted the changes between one laboratory's films no better than assuming none. In–Zn and In–Ga–Zn oxides read 0.45 to 0.75, and no oxide of Hf or Zr could be checked. Other temperatures are nearly unchecked, and the cold values can be much lower still, as Si₃N₄'s was at 100 K.", "numerical_tests": "In tests on three to fourteen oxide cells each, other k-points, a higher cutoff or HSE06 moved the value at 300 K by under 2%. Twice the atoms moved Al₂O₃'s by 2%, and SiO₂'s by −1 ± 8%. VASP's force constants, with our own sum, agreed within 3% in two cells.", "cautions": ["Some of these results are doubtful; see the notes after them."], "at_300_k_w_per_m_k": 0.456, "its_standard_error_over_the_cells": 0.02, "by_cell_at_300_k_w_per_m_k": {"1": 0.475, "2": 0.464, "3": 0.375, "4": 0.488, "5": 0.486, "6": 0.45}, "thermal_diffusivity_at_300_k_mm2_per_s": 0.242, "by_temperature_w_per_m_k": {"100 K": 0.255, "150 K": 0.335, "200 K": 0.392, "250 K": 0.43, "300 K": 0.456, "400 K": 0.487, "500 K": 0.504, "600 K": 0.513}, "notes_on_the_results": {"cautions": ["In cell 6, the Bragg reflections are near or over our limit for a glass, so there may be some crystalline order.", "In cells 4, 5 and 6, some interpolated modes away from Γ are imaginary, and are left out."]}}, "minimum_thermal_conductivity": {"method": "Cahill and Pohl's formula, for comparison, with the speeds of sound from Voigt's averages of VASP's r²SCAN+rVV10 elastic constants. For those a learned potential proposed how the ions follow a strain.", "known_error": "For about 75 oxides and nitrides, the value at 300 K was a median 1.0 times the measured one, and 0.7 to 1.6 for eight in ten. Such cells' Young's moduli average about a fifth under the measured ones, so the speeds are probably a tenth low.", "longitudinal_and_transverse_speeds_km_per_s": [2.47, 1.35], "at_300_k_w_per_m_k": 0.4, "at_high_temperature_w_per_m_k": 0.41}, "thermodynamics": {"method": "Our harmonic sums over the same r²SCAN+rVV10 modes of our DFT code, at constant volume.", "known_error": "They weren't checked against measurements. They leave out anharmonicity, expansion, the glass transition and the configurational entropy.", "heat_capacity_j_per_g_k": {"100 K": 0.128, "150 K": 0.167, "200 K": 0.195, "250 K": 0.214, "300 K": 0.227, "400 K": 0.242, "500 K": 0.251, "600 K": 0.255}, "vibrational_entropy_at_300_k_j_per_k_and_mole_of_atoms": 30.0, "zero_point_energy_mev_per_atom": 48.2}, "vibrations": {"method": "Our sums over the same harmonic r²SCAN+rVV10 modes and Allen–Feldman diffusivities of our DFT code, with the cells pooled. A participation ratio is 1 where all atoms share a mode's energy equally.", "known_error": "They weren't checked against measurements. In four cells of various glasses, VASP's wavenumbers agreed within about 5 cm⁻¹ (root mean square). So small a cell describes the lowest band poorly, and overstates a localised mode's participation ratio.", "columns": ["per cent of the modes", "their mean diffusivity in mm²/s", "per cent of the conductivity at 300 K", "their mean participation ratio at Γ", "per cent of the infrared intensity at Γ, by the Born charges of every cell"], "by_wavenumber_per_cm": {"0 to 50": [9.6, 0.341, 15.9, 0.26, 0.9], "50 to 100": [16.5, 0.211, 16.8, 0.28, 3.1], "100 to 150": [13.0, 0.173, 10.6, 0.32, 5.0], "150 to 200": [8.6, 0.199, 7.9, 0.31, 10.0], "200 to 250": [7.0, 0.273, 8.4, 0.27, 14.7], "250 to 300": [6.4, 0.308, 8.3, 0.26, 13.0], "300 to 350": [5.9, 0.281, 6.6, 0.24, 10.9], "350 to 400": [6.9, 0.274, 7.1, 0.24, 10.0], "400 to 450": [6.3, 0.242, 5.3, 0.22, 8.9], "450 to 500": [5.9, 0.252, 4.7, 0.22, 9.0], "500 to 550": [5.2, 0.277, 4.2, 0.25, 6.6], "550 to 600": [4.7, 0.227, 2.9, 0.2, 4.2], "600 to 650": [3.3, 0.147, 1.2, 0.11, 2.8], "650 to 700": [0.7, 0.058, 0.1, 0.04, 0.8]}}, "dielectric_response": {"method": "Perturbation theory in r²SCAN+rVV10 by our DFT code, on a shifted 2×2×2 mesh, with the ions' part from the harmonic modes at Γ. One soft mode can dominate that part in a cell, so these are medians over every cell.", "known_error": "These weren't themselves checked against measurements. In 356 oxide cells both constants were a median 2% above those of a method in VASP, whose static constant erred by about 25% against measured oxides. That one was 1.6 to 1.8 times too high for five of nine films with much La or Zr, and only 0.4 to 0.6 of the four highest measured constants, those of Nb₂O₅, SrTa₂O₆, LaLuO₃ and a bismuth borate.", "electronic_dielectric_constant": 5.19, "static_dielectric_constant": 31.5, "mean_born_charges_e": {"Bi": 3.86, "O": -2.57}}, "run_times": ["r²SCAN+rVV10 relaxation, perturbation theory with a field and Allen–Feldman sums in our DFT code, 6 runs (100 atoms): 786 to 1,191 s each on 16 vCPUs (AMD EPYC)."]}